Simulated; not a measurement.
{"formula": "CuMg9O10", "space_group": "C2/m", "property": "altermagnetism and spin splitting", "method": {"name": "r²SCAN", "program": "dft", "known_error": "Its classing of a given order agreed with a second analysis for all 137 antiferromagnets in our tests, so it is as sure as the calculated order and structure."}, "notes": ["The remaining notes are on the crystal's structure and ground state.", "r²SCAN can choose the wrong magnetic order, or give one to a crystal that really has none."], "caution": "The crystal's structure or ground state is in some doubt; see the notes after the results.", "values": {"is_altermagnet": false, "largest_spin_moment_within_a_sphere_μB": 0.68}, "structure": {"cell": {"a": 12.826, "b": 2.993, "c": 9.899, "beta": 101.32}, "sites": [["Cu", "2a", 0, 0, 0], ["Mg", "2d", 0, 0.5, 0.5], ["Mg", "4i", 0.1009, 0, 0.3022], ["Mg", "4i", 0.1995, 0, 0.6004], ["Mg", "4i", 0.3023, 0, 0.898], ["Mg", "4i", 0.403, 0, 0.2004], ["O", "4i", 0.0498, 0, 0.6493], ["O", "4i", 0.1468, 0, 0.9523], ["O", "4i", 0.2517, 0, 0.2484], ["O", "4i", 0.3491, 0, 0.5487], ["O", "4i", 0.4468, 0, 0.8408]], "relaxed_in": "r²SCAN", "starting_structure": "a calculated one from the Materials Project"}, "ground_state": {"method": "r²SCAN", "program": "dft", "energy_above_hull_meV_per_atom": 29, "magnetic_order": "antiferromagnetic"}, "notes_on_the_results": {"notes": ["In the calculated order, spins are parallel out to 5.99 Å, and opposed in all of the Cu–Cu pairs at 6.59 Å and in all at 7.83 Å. The real crystal's pattern can be another.", "It isn't an altermagnet, since a translation takes one spin's atoms to the other's, which makes the two spins' bands the same at every k-point. None of the orders that were searched is one.", "The remaining notes are on the crystal's structure and ground state.", "Without a U, the gap in r²SCAN of a compound with moments on an open d shell can be several times too narrow."]}}